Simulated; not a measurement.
{"formula": "Mg2In2Se5", "space_group": "P-3m1", "property": "point defect", "of": {"defect": "In on Mg's site"}, "method": {"name": "r²SCAN+rVV10 supercell at one k-point, searched from several starting structures in PBEsol, corrected for its size, and set against HSE06's band edges", "program": "VASP 6.6.1, with our DFT code for the band edges and the permittivity, and pydefect 0.10.1 for the correction"}, "notes": ["Charges from +1 to −1 were calculated, in a supercell of 63 atoms whose images lie 10.6 Å apart. There, at one mean-value k-point, away from Γ, VASP relaxed eleven defect structures with PBEsol, and then, with r²SCAN+rVV10, the best at each charge that the defect held. A relaxation stops, often at its first step in the second functional, once it is predicted to gain under 4 meV more in the first or 8 meV in the second, and that gain is counted. One that runs out of steps may have up to 50 meV left. The size correction (after Kumagai and Oba) uses a static permittivity of 9.0 to 13.5 by axis.", "Only the nearest neighbours are listed, so longer bonds may be left out."], "caution": "Some of these results are doubtful; see the notes after them.", "values": {"host_band_gap_eV": 1.45, "stable_charges": [1, 0], "transition_levels": [{"charges": "+1/0", "above_valence_band_eV": 1.43, "below_conduction_band_eV": 0.01, "kind": "shallow donor"}], "formation_energy_with_fermi_level_at_valence_band_top_eV": {"+1": -1.29, "0": 0.15}, "formation_energy_with_fermi_level_in_mid_gap_eV": -0.56, "growth_for_these_energies": {"favours_the_defect": "most", "chemical_potentials_from_elements_at_0_K_eV": {"In": -0.45, "Mg": -2.08}, "in_equilibrium_with": ["the phases into which the crystal would decompose, in its place", "solid MgSe from the Materials Project", "solid InSe from the Materials Project"]}, "opposite_growth": {"chemical_potentials_from_elements_at_0_K_eV": {"In": -1.64, "Mg": -2.88}, "in_equilibrium_with": ["the phases into which the crystal would decompose, in its place", "solid MgSe from the Materials Project", "solid MgIn₂Se₄ from the Materials Project", "solid MgSe₂ from the Materials Project"], "adds_to_formation_energy_eV": 0.4}}, "structure": {"cell": {"a": 4.021, "c": 16.431}, "sites": [["Mg", "2d", "1/3", "2/3", 0.0957], ["In", "2d", "1/3", "2/3", 0.6714], ["Se", "1a", 0, 0, 0], ["Se", "2d", "1/3", "2/3", 0.404], ["Se", "2d", "1/3", "2/3", 0.8233]], "relaxed_in": "r²SCAN+rVV10", "starting_structure": "a calculated one, made by putting other elements into a structure from the Materials Project or the Crystallography Open Database and relaxing it with the learned potential PET-OMat"}, "ground_state": {"method": "r²SCAN+rVV10", "program": "our DFT code", "energy_above_hull_meV_per_atom": 11, "magnetic_order": "none"}, "notes_on_the_results": {"notes": ["Aligned by the mean electrostatic potential, HSE06's valence-band top lies 0.27 eV below r²SCAN+rVV10's, and its conduction-band bottom 0.13 eV above r²SCAN+rVV10's, whose gap is 1.05 eV with the supercell's settings. Unless it is said below, a deep level stays put while those edges move, so its depth changes by that edge's shift.", "The level (+1/0) is shallow: no deeper state of its electron was found by a search that began in PBEsol, and a hydrogen-like model with a calculated band mass of 0.16 free-electron masses binds it by roughly 0.015 eV.", "At a charge of +1, it has 6 Se at 2.72 to 2.81 Å, where Mg had 6 Se at 2.68 to 2.80 Å.", "These energies put the crystal 11 meV per atom above its competing phases of other formulas, which is within the functional's error, so it is taken as level with them, which narrows the chemical potentials' range or fixes them.", "At a charge of −1 the extra electrons spread widely from each of the search's usual starting structures that settled in PBEsol, whose conduction band lies too low. So four distorted starting structures were relaxed again at a k-point where that band lies 0.37 eV higher. The lowest structure that kept those electrons localised was relaxed in r²SCAN+rVV10 at the usual k-point, and kept them there too.", "With the Fermi level at the valence-band top, the formation energy is 3.00 eV at a charge of −1. By these runs that charge is never stable, and in a larger cell the defect may not keep it.", "With the Fermi level less than 1.29 eV above the valence-band top its energy is below zero, so it would form until it had pushed the Fermi level back.", "The remaining notes are on the crystal's structure and ground state.", "At its size, the gap in r²SCAN+rVV10 is typically 20 to 40% too narrow, by our tests, and can be under half the real one."], "on_the_method": {"known_error": "This sort of defect wasn't checked systematically, but donors' levels deeper than 0.1 eV were 0.4 eV from measured ones on average, and anion vacancies' 0.6 eV; formation energies were 0.5 eV off for Schottky and Frenkel pairs, nearly all in halides, and a like calculation of neutral oxygen vacancies was 0.8 eV off."}}, "run_times": {"this_property": ["Our DFT code, r²SCAN single point, 2 runs (9 atoms): 5 s (72 k-points) and 7 s (225 k-points) on 4 vCPUs.", "Our DFT code, r²SCAN single point with band energies, 2 runs (9 atoms, 72 k-points): 6 s (bands at 4 k-points) and 10 s (bands at 59 k-points) on 4 vCPUs.", "Our DFT code, HSE06 single point (9 atoms, 98 k-points): 62 s on 16 vCPUs (Intel Xeon).", "Our DFT code, r²SCAN single point with band energies (9 atoms, 98 k-points, bands at 4 k-points): 7 s on 4 vCPUs (Intel Xeon 6975P-C).", "Our DFT code, r²SCAN DFPT Γ-point phonons, permittivity and Born charges with their ground state (9 atoms, 144 k-points, 288-point k-mesh for the density and further k-points of its own for the field's response): 3.3 min on 4 vCPUs (AMD EPYC 9R45).", "pydefect, finite-size charge corrections, 15 runs: 2 to 6 s each on 4 vCPUs, summing to 39 s.", "Its runs, timed or not, include those on the perfect crystal, and any on an element, but not those behind its hull of competing phases."]}}